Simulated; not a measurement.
{"formula": "Ca2La", "space_group": "C2/m", "property": "Bader charges", "method": {"name": "r²SCAN, with Bader's analysis of the density", "program": "our DFT code", "known_error": "In our tests on over 100 crystals, our DFT code's and VASP's mean charges of an element differed by 0.01 e in the median, and by about 0.3 e at most, in perchlorates, where our DFT code's match a calculation with all the electrons."}, "notes": ["Sites are numbered by element in the order of the structure's list, and are given only where an element's atoms differ by 0.05 e or more.", "A Bader charge is not an oxidation state: in a salt it's usually smaller, and in an alloy it also counts how the atoms share the space.", "Our own script averages the atoms' charges, and gives any maximum of the density on a bond between two like atoms of a non-metal or metalloid to those atoms.", "The remaining notes are on the crystal's structure and ground state.", "r²SCAN can give a metal moments that are too large, or that the real one lacks, and can choose the wrong order."], "caution": "Some of these results are doubtful; see the notes after them.", "structure": {"cell": {"a": 14.507, "b": 3.809, "c": 9.233, "beta": 103.41}, "sites": [["Ca", "4i", 0.0297, 0, 0.31], ["Ca", "4i", 0.3597, 0, 0.9769], ["La", "4i", 0.3007, 0, 0.3688]], "relaxed_in": "r²SCAN", "starting_structure": "a calculated one from the Alexandria database"}, "values": {"mean_charges_e": null}, "ground_state": {"method": "r²SCAN", "program": "our DFT code", "energy_above_hull_meV_per_atom": 26, "magnetic_order": "antiferromagnetic", "kind_of_order_is_decided_in_this_method": false}, "notes_on_the_results": {"notes": ["A run for this analysis departs from the ground state's: the energy differs by over 25 meV per atom and a moment differs by 0.29 μB. So one of the two isn't converged, or they are in different states. For that reason its figures, which follow, don't count as the crystal's values.", "Bader charges, in e, as each element's mean: Ca +0.82 and La −1.64.", "Where an element's atoms differ, their charges by site are: Ca1 +0.91 and Ca2 +0.73.", "The atoms' regions have mean volumes, in Å³, of: Ca 26.2 and La 71.6.", "The remaining notes are on the crystal's structure and ground state.", "Another structure of this formula, one from Alexandria in space group Cmcm, lies 10 meV per atom below the crystal.", "The magnetic order is undecided, since the lowest states are too close to rank with confidence."]}, "run_times": {"this_property": ["Our DFT code, r²SCAN single point with Bader charges, 2 runs (12 atoms, 216 k-points, spin-polarised): 2.6 to 3.7 min each on 16 vCPUs (Intel Xeon)."]}}